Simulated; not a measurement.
{"formula": "Ti4AuGeC2", "space_group": "P-6m2", "property": "optical response and colour of a metal", "method": {"name": "r²SCAN", "program": "dft", "known_error": "In our tests on 21 metals, its reflectance near 633 nm missed the measured one by 4 percentage points in the median, but by 19 to 28 in copper, TiN and AuAl₂, and in an earlier test by 38 in VN."}, "notes": ["The spectrum is that of independent particles, without local fields or spin–orbit coupling. The free electrons' damping isn't calculated, but taken as 0.1 eV. The transitions between bands are smeared by 0.1 eV, and their lifetimes, which would smooth peaks and dips, are left out.", "A reflectance is a flat surface's at normal incidence, and the colour is that of its mirror reflection in daylight. They and ε are means over polarisations. The film is free-standing and has that mean ε, and the sunlight is AM1.5G. The sphere is far smaller than the wavelength, and a value for a range is a mean over photon energy. The dip is the lowest clear local minimum from 390 to 750 nm, and its place is only rough.", "The lowest plasmon is taken as the first energy at which ε₁ rises through zero with an ε₂ under 2, or under 5 if that zero is sharp. The strongest peak of energy loss can lie far higher. Over 8 eV ε₁ often grazes zero, so the plasmon can be many eV wide, and another zero could have counted. Its energy hasn't been tested against measurement."], "structure": {"cell": {"a": 3.074, "c": 13.271}, "sites": [["Ti", "2g", 0, 0, 0.343], ["Ti", "2h", "1/3", "2/3", 0.1686], ["Au", "1a", 0, 0, 0], ["Ge", "1d", "1/3", "2/3", 0.5], ["C", "2i", "2/3", "1/3", 0.2554]], "relaxed_in": "r²SCAN", "starting_structure": "a calculated one from the Open Quantum Materials Database"}, "values": {"unscreened_plasma_energy_of_free_electrons_eV": 3.11, "least_unscreened_plasma_energy_over_polarisations_eV": 2.7, "polarisation_of_plasmon_and_onset": "across c", "lowest_plasmon_eV": 15.65, "interband_onset_eV": null, "reflectance_percent": {"450 nm": 45, "550 nm": 52, "633 nm": 46, "650 nm": 47}, "permittivity_at_633_nm": {"ε1": 3.9, "ε2": 16}, "dip_in_reflectance": {"wavelength_nm": 630, "reflectance_percent": 46}, "interband_ε2": {"0.5 eV": 44, "0.75 eV": 50, "1 eV": 55, "1.25 eV": 32, "1.5 eV": 24, "2 eV": 17, "3 eV": 13, "5 eV": 12}, "colour_CIELAB": {"L*": 76, "a*": -5, "b*": 5, "C*": 7}, "sunlight_absorbed_by_an_opaque_piece_percent": 44, "daylight_through_a_10_nm_film_percent": 24, "width_of_hyperbolic_range_eV": 0.0, "absorption_of_a_small_sphere_in_water_um2_per_um3": {"400 to 700 nm": 14, "700 to 1350 nm": 5.3}, "mean_interband_ε2_from_800_to_2500_nm": 42}, "ground_state": {"method": "r²SCAN", "program": "dft", "energy_above_hull_meV_per_atom": 34, "magnetic_order": "none"}, "notes_on_the_results": {"notes": ["The free electrons' plasma energy is 3.11 eV (3.3 across c and 2.7 along c). The plasmon is given for light polarised across c, where the crystal conducts best. That polarisation's ε₁ first rises through zero at 0.47 eV, but with an ε₂ of 65 that is too damped to count as a plasmon. The lowest zero that is sharp, or has little loss, is the plasmon at 15.65 eV.", "Up to 8 eV, the mean ε₂ of the transitions between bands has a local peak of 65 at 0.9 eV. For light polarised across c, the ε₂ of the transitions between bands is already over 1 at 0.3 eV, the lowest energy that is looked at, so no onset is given. A clear window, in which it stays under 1 just above the plasmon, is looked for only where the plasmon lies under 5 eV.", "At 633 nm, depending on the polarisation, it reflects 49% across c and 41% along c, a contrast of 8 points.", "The absorption of a small sphere of it in water has no strong, clear peak between 0.5 and 5 eV, but rises to 39 μm² per μm³ by 5 eV. The sphere's plasmon needs ε₁ near −3.5 and a small ε₂.", "From 4.50 eV to 5.50 eV, ε₁ is negative for one polarisation and positive for another, and that is the widest of several such stretches. But to count as hyperbolic it has to be larger in size than ε₂ in both, and no such range is 0.05 eV wide. Within that stretch it comes nearest at 5.24 eV, where ε is −3.5 + 9.8i across c and 6.1 + 14i along c."]}, "run_times": {"this_property": ["r²SCAN single point with independent-particle optics (8 atoms, 784 k-points, 101 bands, k·p interpolation between the k-points): 68 s on 4 vCPUs (AMD EPYC)."]}}